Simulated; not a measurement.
{"formula": "RbCuZrS3", "space_group": "Cmcm", "property": "a U for most anions' p and metals' d shells, and the gap", "method": {"name": "ACBN0, starting from the crystal as relaxed in r²SCAN", "program": "Octopus 16.4; Quantum ESPRESSO 7.5", "run_in": "PBEsol+U by ACBN0", "as_run": ["Octopus calculated a U, less its J, for each shell below, from its own orbitals and occupations by ACBN0, self-consistently in PBEsol, without spin or spin–orbit coupling and with no atom moved."], "by_quantity": ["band gap: PBEsol with ACBN0's U's"], "in_general": "ACBN0 gives most anions' p shells and most metals' filled or filling d shells a U, from their Hartree–Fock energy, self-consistently in PBEsol without spin–orbit coupling. Its orbitals aren't orthogonalised, which can change gaps by 1 eV. A magnet starts from its ground state's order, and its orbitals' states aren't searched. On 67 crystals, four magnetic, our tests missed measured gaps by 0.5 eV on average, and by up to 2.4. Octopus calculates the U's and the bands, and Quantum ESPRESSO checks the gap with the same U's. Our own scripts read the gaps from them."}, "notes": ["Octopus calculated a U, less its J, for each shell below, from its own orbitals and occupations by ACBN0, self-consistently in PBEsol, without spin or spin–orbit coupling and with no atom moved.", "The band edges were sought on the k-mesh, and at the ground state's own edges and nearest valleys."], "values": {"band_gap_by_ACBN0_in_eV": 0.95, "mean_U_of_the_most_electronegative_anion's_p_shell_by_ACBN0_in_eV": 2.6}, "structure": {"cell": {"a": 3.767, "b": 14.742, "c": 9.83}, "sites": [["Rb", "4c", 0, 0.2571, 0.25], ["Cu", "4c", 0, 0.5345, 0.25], ["Zr", "4a", 0, 0, 0], ["S", "4c", 0, 0.9416, 0.25], ["S", "8f", 0, 0.3841, 0.553]], "relaxed_in": "r²SCAN", "starting_structure": "a calculated one from the Alexandria database"}, "notes_on_the_results": {"notes": ["Hubbard U: Cu 3d 3.11, Zr 4d 0.41, S1 3p 3.12 and S2 3p 2.33 eV. No other shell gets one. A state counts towards a U by its share on that shell, so the U is smaller, often by half, where the shell's band mixes with another.", "Band gap: those U's give 0.95 eV (Quantum ESPRESSO, which checks it, gives 0.94 eV). It is direct. In plain PBEsol, on the same structure, the gap is 0.57 eV."]}, "run_times": {"this_calculation": ["Octopus, PBEsol ACBN0 self-consistent DFT+U ground state with a second run without U (12 atoms, 16 k-points, 22×46×58 real-space grid): 12 min on 16 vCPUs (AMD EPYC)."]}}